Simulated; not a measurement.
{"material": "amorphous Zn₃₆Mg₂₇Sn₂₂In₁₅ oxide", "nominal_atomic_percent": {"In": 6.54, "Mg": 11.76, "O": 56.43, "Sn": 9.59, "Zn": 15.69}, "how_its_cells_were_made": "The learned potential PET-MAD-S 1.6 cooled 6 melts of about 101 atoms (starting temperature 3100 to 3700 K) at 68 to 220 K/ps, with its pressure corrected to DFT's, to 45% of their starting temperature, and then to 300 K in a few ps. VASP, in r²SCAN+rVV10 without spin, then relaxed each glass's atoms and volume at 0 K. Springs kept the hot anions from pairing. So fast a quench leaves more disorder than a real glass has, and the composition may really crystallise or unmix.", "cell": "Number 6 of 6. One cell's values scatter about the glass's.", "atoms_in_the_cell": {"In": 8, "Mg": 11, "O": 56, "Sn": 9, "Zn": 15}, "structure": {"method": "A learned potential's quench, last relaxed in r²SCAN+rVV10 by our DFT code.", "cubic_cell_side_angstrom": 10.69, "positions_angstrom": {"In": [[3.21, 6.36, 10.39], [2.04, 0.67, 6.03], [0.87, 9.75, 1.11], [1.26, 2.14, 1.69], [4.02, 1.15, 3.08], [9.81, 5.53, 0.58], [6.6, 4.81, 9.97], [1.65, 3.73, 4.91]], "Mg": [[2.4, 9.11, 3.92], [1.82, 3.36, 7.92], [6.99, 5.98, 2.67], [9.59, 2.32, 10.01], [4.65, 2.99, 6.11], [4.28, 6.19, 4.52], [7.06, 2.24, 8.35], [3.64, 4.29, 2.27], [4.04, 9.49, 0.69], [4.49, 0.42, 8.42], [9.19, 8.34, 2.65]], "O": [[9.98, 3.45, 0.98], [7.89, 1.07, 10.09], [7.36, 3.22, 6.51], [6.33, 10.1, 5.0], [4.66, 2.45, 1.46], [8.57, 1.75, 4.59], [3.06, 10.1, 7.4], [7.69, 6.31, 5.06], [3.42, 7.19, 8.42], [7.87, 8.68, 9.55], [8.2, 0.85, 7.17], [2.58, 5.47, 3.59], [0.35, 1.89, 5.55], [2.61, 2.69, 3.38], [0.99, 8.51, 2.77], [6.31, 5.98, 8.27], [9.01, 9.23, 4.32], [10.56, 2.79, 8.23], [3.62, 10.5, 4.73], [3.01, 7.76, 5.44], [0.91, 9.95, 5.07], [5.74, 2.81, 9.74], [5.6, 9.29, 7.67], [8.63, 8.48, 6.95], [7.34, 2.35, 1.9], [10.63, 4.03, 3.67], [0.53, 8.08, 7.53], [5.28, 5.13, 3.11], [2.48, 0.32, 1.76], [8.24, 3.68, 9.22], [5.51, 1.47, 7.14], [10.33, 1.19, 2.61], [3.02, 1.84, 9.02], [10.05, 6.13, 9.35], [2.28, 9.37, 10.24], [1.41, 6.35, 0.86], [5.44, 2.21, 4.42], [2.29, 3.65, 0.82], [5.53, 7.8, 4.88], [4.8, 4.94, 6.02], [1.82, 4.96, 6.6], [9.76, 6.4, 2.52], [7.16, 7.99, 2.36], [5.04, 0.11, 10.25], [0.28, 0.89, 10.61], [3.0, 4.55, 9.0], [9.67, 9.04, 0.94], [5.66, 0.02, 2.16], [0.21, 6.77, 4.8], [4.97, 7.82, 10.65], [9.69, 4.52, 6.32], [2.81, 2.54, 6.35], [3.92, 8.62, 2.59], [8.03, 4.36, 3.37], [7.64, 5.91, 0.71], [4.65, 4.97, 0.37]], "Sn": [[5.73, 9.05, 3.25], [3.81, 3.22, 10.3], [9.39, 5.42, 4.55], [6.83, 1.27, 5.57], [6.2, 1.34, 0.59], [9.12, 2.78, 2.74], [1.11, 6.55, 2.84], [4.41, 9.11, 6.07], [9.41, 2.5, 6.5]], "Zn": [[8.72, 10.16, 10.55], [1.46, 6.81, 6.36], [6.73, 5.22, 6.47], [10.29, 8.7, 5.83], [7.53, 9.76, 7.9], [2.09, 8.64, 8.43], [9.42, 7.7, 8.52], [10.06, 0.24, 4.29], [6.19, 3.45, 3.12], [9.6, 4.7, 8.25], [1.92, 0.56, 9.75], [7.58, 8.26, 5.35], [3.65, 5.51, 7.42], [5.41, 7.65, 8.73], [6.92, 7.76, 0.32]]}}, "density": {"method": "The volume that VASP's r²SCAN+rVV10 gave after the learned potential's quench.", "known_error": "It was 4% from the measured density (root mean square) in 45 oxide glasses and dense films.", "g_per_cm3": 5.62}, "thermal_conductivity": {"method": "Calculated by the harmonic theory of Allen and Feldman, in r²SCAN+rVV10 without spin, by our plane-wave PAW DFT code. That relaxed the cell's atoms again at its volume, to 0.003 eV/Å, and found its force constants by perturbation theory, at 500 eV and Γ. They were interpolated to 4×4×4 wavevectors, with the long-ranged forces of the Born charges. A mode's diffusivity sums its couplings to the others by the heat flux, and we gave that sum's delta function a Gaussian's standard deviation of 1.1 meV, which is four spacings of the lower half of the modes. The modes have Bose–Einstein statistics, and the structure is frozen at every temperature. Anharmonicity, the long free paths of sound waves, any electrons' heat and a film's interfaces are left out.", "known_error": "It usually reads low, and it failed its check on films. For about 55 bulk oxide glasses at room temperature, it gave a median 0.8 of the measured value, and 0.65 to 1.1 for eight in ten. About a quarter of those were measured as diffusivities, which we multiplied by our own heat capacities. For 19 oxide and nitride films the median was 0.8 too, but that range was 0.5 to 1.6, and it predicted the changes between one laboratory's films no better than assuming none. In–Zn and In–Ga–Zn oxides read 0.45 to 0.75, and no oxide of Hf or Zr could be checked. Other temperatures are nearly unchecked, and the cold values can be much lower still, as Si₃N₄'s was at 100 K.", "at_300_k_w_per_m_k": 0.817, "along_x_y_and_z_at_300_k_w_per_m_k": [0.81, 0.791, 0.851], "by_temperature_w_per_m_k": {"100 K": 0.435, "150 K": 0.588, "200 K": 0.695, "250 K": 0.767, "300 K": 0.817, "400 K": 0.877, "500 K": 0.909, "600 K": 0.928}}, "dielectric_response": {"method": "Perturbation theory in r²SCAN+rVV10 by our DFT code, on a shifted 2×2×2 mesh, with the ions' part from the harmonic modes at Γ. One soft mode can dominate that part in a cell.", "known_error": "These weren't themselves checked against measurements. In 356 oxide cells both constants were a median 2% above those of a method in VASP, whose static constant erred by about 25% against measured oxides. That one was 1.6 to 1.8 times too high for five of nine films with much La or Zr, and only 0.4 to 0.6 of the four highest measured constants, those of Nb₂O₅, SrTa₂O₆, LaLuO₃ and a bismuth borate.", "electronic_dielectric_constant": 4.02, "static_dielectric_constant": 13.1, "mean_born_charges_e": {"In": 3.2, "Mg": 2.06, "O": -2.04, "Sn": 3.87, "Zn": 2.08}}, "notes_on_the_results": {"remarks": ["1 of the 6 melts showed Bragg peaks at first, and ended amorphous only when cooled again, faster."]}, "run_times": ["r²SCAN+rVV10 relaxation, perturbation theory with a field and Allen–Feldman sums in our DFT code (99 atoms): 711 s on 16 vCPUs (AMD EPYC)."]}